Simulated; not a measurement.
{"material": "amorphous Ge₄₉Se₄₀Te₁₁", "family": "selector and phase-change alloys", "design": {"base": "Ge", "second": "Te", "second_percent": 11, "third": "Se", "third_percent": 40, "fourth": null, "fourth_percent": 0}, "nominal_atomic_percent": {"Ge": 49.0, "Se": 40.0, "Te": 11.0}, "method": "One cell of this glass, which learned potentials quenched from the melt and DFT then relaxed. One cell's values scatter about the glass's. The melts were cooled under a load, which was chosen to bring six trial glasses near their measured densities. So fast a quench leaves more disorder than a real glass has, and the composition may really crystallise or unmix. VASP then calculated the cells in r²SCAN+rVV10 at one k-point, without spin. A cell counts as relaxed if no force is over 0.15 eV/Å. A learned potential proposes how the ions follow a strain or a field, and directions in which it slides are pinned. That can leave one cell's modulus a fifth too high. The moduli are Voigt's averages, an upper bound. Neighbours are counted within 0.4 Å of the sum of their covalent radii but not across four-membered rings, and their means are over the atoms. The mean bond length averages each kind of bond's median. The formation energy is from the elements' crystals and molecules, whose runs had their own cutoff and k-meshes, with no correction. The electrons' responses are plain r²SCAN's. The spectrum is of independent electrons on a finer mesh, with the empty bands raised by HSE06's shift. Tauc's line is fitted where α is 100,000 to 400,000 per cm. The index is at 1550 nm, from that spectrum alone. The index leaves out the defects' absorption, below the Tauc gap or under 0.25 eV in r²SCAN. A nearly gapless cell's index can be a fifth from the others'.", "check_against_measurements": {"summary": "Against measurements on chalcogenide films and glasses, this method's mean error, and its root-mean-square error in a change, were: density 3% low and 4% (32 cases, and 1 with no value); Young's modulus 14% low and 20% (32 cases); index 7% high and 11% (18 cases); dielectric constant κ 4% high and 24% (8 cases, and 2 with no value); Tauc gap 22% low and 29% (27 cases). Over amorphous materials of all sorts, they were 1% high and 2% for 50 bond lengths, and 1% high and 13% for 53 coordination numbers. Between like materials the Tauc gap did no better than predicting no change. There were too few cases to judge dielectric constant κ. No formation energy or thermal conductivity was compared.", "properties": {"density": {"bar": "met", "least_change_taken_as_resolved": "10%"}, "Young's modulus": {"bar": "missed, with an error in a change of 20%, against a bar of 13% and 44% for predicting no change", "least_change_taken_as_resolved": "22%"}, "refractive index": {"bar": "missed, with an error in a change of 11%, against a bar of 3.5% and 22% for predicting no change", "least_change_taken_as_resolved": "13%"}, "mean bond length": {"bar": "missed, with an error in a change of 2.7% among films, against a bar of 2% and 22% for predicting no change", "least_change_taken_as_resolved": "4%"}, "mean coordination number": {"bar": "missed, with an error in a change of 13% (15% among films), against a bar of 10% and 69% for predicting no change", "least_change_taken_as_resolved": "17%"}}, "failed": {"Tauc gap, between like materials": "an error in a change of 29%, against a bar of 9% and 24% for predicting no change"}}, "atoms_in_the_cell": {"Ge": 49, "Se": 40, "Te": 11}, "density_g_per_cm3": 4.965, "youngs_modulus_gpa": 32.543, "mean_coordination": 3.0, "mean_bond_length_angstrom": 2.546, "formation_energy_ev_per_atom": -0.088, "static_dielectric_constant": 25.957, "refractive_index": 3.902, "tauc_gap_ev": 0.666, "bulk_modulus_gpa": 23.316, "shear_modulus_gpa": 12.839, "electronic_dielectric_constant": 13.043, "hse06_gap_between_levels_at_gamma_ev": 0.641, "failures": [], "structure_from_the_learned_potential": {"cubic_cell_side_angstrom": 13.993, "positions_angstrom": {"Ge": [[4.264, 2.068, 12.262], [4.56, 4.126, 2.431], [11.14, 8.368, 1.228], [12.842, 2.527, 5.16], [12.945, 11.544, 2.272], [5.952, 1.909, 5.816], [7.051, 6.4, 8.956], [1.741, 4.263, 7.412], [8.882, 7.35, 4.048], [13.026, 7.287, 11.253], [9.417, 2.174, 12.563], [9.811, 0.624, 9.265], [5.608, 10.171, 3.74], [1.793, 10.285, 9.726], [1.86, 4.823, 12.385], [7.735, 9.475, 4.819], [10.505, 10.543, 7.768], [5.196, 11.504, 5.836], [11.602, 4.399, 2.032], [9.659, 11.896, 0.084], [1.125, 8.053, 0.59], [6.841, 9.806, 9.114], [12.939, 2.995, 10.063], [5.216, 0.7, 2.206], [12.119, 8.948, 13.045], [2.83, 10.889, 6.412], [2.01, 0.224, 11.241], [11.235, 7.381, 4.847], [7.724, 5.492, 5.276], [13.872, 12.79, 6.089], [6.49, 5.146, 11.828], [4.348, 7.472, 10.503], [2.539, 0.384, 4.089], [6.039, 1.604, 13.952], [13.552, 8.171, 7.298], [4.242, 7.089, 0.621], [10.388, 4.465, 7.554], [12.568, 12.734, 10.408], [12.216, 6.083, 6.764], [7.314, 12.449, 6.821], [4.843, 5.604, 5.907], [9.105, 1.594, 4.098], [12.121, 0.955, 2.205], [1.942, 8.423, 6.495], [6.182, 11.565, 1.781], [5.775, 12.149, 12.568], [4.541, 7.889, 4.379], [11.349, 3.758, 11.894], [8.771, 4.666, 9.482]], "Se": [[8.702, 6.842, 7.086], [11.59, 12.775, 7.981], [4.335, 12.614, 0.684], [5.599, 6.539, 2.53], [4.655, 9.893, 10.084], [1.854, 11.887, 4.391], [0.4, 4.783, 9.504], [2.109, 7.958, 4.171], [4.2, 4.267, 11.249], [7.377, 10.536, 13.984], [2.058, 1.674, 13.138], [3.395, 4.132, 4.569], [5.755, 7.374, 12.778], [13.863, 10.199, 0.182], [8.21, 8.274, 10.208], [0.009, 4.935, 5.639], [0.156, 0.842, 9.794], [7.285, 13.43, 2.726], [3.283, 9.183, 0.995], [10.127, 2.118, 1.617], [3.087, 6.592, 7.642], [13.609, 2.793, 2.707], [10.584, 10.526, 12.181], [6.734, 2.709, 3.692], [4.348, 0.119, 5.811], [12.847, 13.426, 0.596], [2.656, 5.323, 0.816], [4.181, 0.615, 10.364], [10.763, 0.12, 11.468], [10.564, 10.548, 2.137], [10.479, 5.721, 10.828], [7.357, 0.071, 12.723], [7.918, 0.774, 6.708], [6.208, 9.172, 6.809], [9.085, 11.375, 5.552], [1.886, 12.22, 8.141], [8.152, 2.533, 10.354], [7.736, 12.021, 9.147], [11.633, 2.321, 8.132], [9.819, 3.942, 5.192]], "Te": [[1.004, 1.293, 6.217], [7.336, 3.892, 0.071], [1.763, 7.608, 11.862], [12.898, 7.181, 2.805], [12.975, 9.453, 9.496], [12.888, 4.904, 13.622], [12.224, 9.756, 5.644], [5.566, 3.638, 7.706], [1.582, 11.791, 11.943], [8.956, 7.041, 1.444], [11.653, 13.695, 4.401]]}}, "structure_relaxed_by_dft": {"cubic_cell_side_angstrom": 13.952, "positions_angstrom": {"Ge": [[4.22, 2.084, 12.162], [4.329, 3.863, 2.326], [11.129, 8.382, 1.133], [12.871, 2.565, 5.157], [12.873, 11.497, 2.253], [5.91, 1.905, 5.678], [7.06, 6.501, 8.841], [1.623, 4.186, 7.55], [8.932, 7.328, 3.996], [13.006, 7.227, 11.189], [9.238, 2.144, 12.608], [9.811, 0.653, 9.199], [5.574, 10.033, 3.594], [1.807, 10.216, 9.517], [1.778, 4.801, 12.353], [7.755, 9.459, 4.698], [10.37, 10.461, 7.766], [5.207, 11.415, 5.657], [11.694, 4.38, 2.197], [9.598, 11.975, 0.015], [1.086, 8.087, 0.541], [6.765, 9.83, 9.049], [12.801, 2.948, 10.15], [5.256, 0.651, 2.166], [12.088, 8.991, 12.898], [2.853, 10.892, 6.324], [1.985, 0.225, 11.103], [11.297, 7.409, 4.733], [7.739, 5.58, 5.337], [13.86, 12.678, 6.068], [6.467, 5.235, 11.829], [4.439, 7.498, 10.592], [2.493, 0.422, 3.996], [5.978, 1.552, 13.842], [13.547, 8.159, 7.256], [4.157, 6.987, 0.799], [10.379, 4.618, 7.579], [12.478, 12.615, 10.466], [12.244, 6.077, 6.636], [7.243, 12.461, 6.735], [4.382, 5.35, 5.913], [9.044, 1.606, 4.151], [12.158, 0.954, 2.233], [2.045, 8.403, 6.676], [6.304, 11.511, 1.758], [5.723, 12.06, 12.5], [4.831, 7.562, 4.577], [11.226, 3.734, 12.05], [8.786, 4.793, 9.538]], "Se": [[8.832, 6.974, 7.108], [11.49, 12.687, 8.041], [4.368, 12.519, 0.727], [5.542, 6.159, 2.597], [4.609, 9.943, 10.083], [1.78, 11.833, 4.305], [0.197, 4.831, 9.504], [2.386, 7.852, 4.371], [4.161, 4.325, 11.25], [7.439, 10.495, 13.863], [2.006, 1.609, 13.051], [3.157, 3.726, 4.46], [5.692, 7.374, 12.948], [13.849, 10.251, 0.075], [8.095, 8.343, 10.264], [0.104, 4.901, 5.587], [0.132, 0.849, 9.69], [7.45, 13.437, 2.575], [3.229, 9.109, 1.21], [10.185, 2.214, 1.695], [3.029, 6.448, 7.845], [13.725, 2.732, 2.711], [10.593, 10.621, 12.033], [6.76, 2.74, 3.586], [4.337, 0.09, 5.68], [12.841, 13.41, 0.58], [2.478, 5.295, 0.88], [4.14, 0.702, 10.205], [10.807, 0.251, 11.406], [10.462, 10.542, 2.032], [10.349, 5.786, 11.098], [7.303, 0.048, 12.545], [7.832, 0.834, 6.744], [6.192, 9.133, 6.737], [9.07, 11.356, 5.535], [1.967, 12.231, 8.093], [8.12, 2.657, 10.369], [7.609, 12.055, 9.082], [11.547, 2.386, 8.134], [9.765, 4.002, 5.274]], "Te": [[1.044, 1.23, 6.202], [7.263, 3.849, 0.061], [1.857, 7.592, 11.785], [13.007, 7.338, 2.721], [12.924, 9.393, 9.455], [12.83, 4.967, 13.691], [12.162, 9.772, 5.656], [5.573, 3.636, 7.598], [1.762, 11.699, 11.786], [9.014, 6.94, 1.399], [11.637, 13.566, 4.379]]}}, "run_times": ["melt and quench on a learned NEP in LAMMPS, and an anneal on PET-MAD-S 1.6, 6 runs (100 atoms): 1,473 to 1,800 s each on 4 vCPUs (AMD EPYC).", "r²SCAN+rVV10 relaxation in VASP, 6 runs (100 atoms): 490 to 1,274 s each on 16 vCPUs (AMD EPYC, Intel Xeon).", "r²SCAN response to a field in VASP, 4 runs (100 atoms): 2,149 to 3,060 s each on 16 vCPUs (AMD EPYC, Intel Xeon).", "r²SCAN+rVV10 force constants in VASP, 4 runs (100 atoms): 420 to 930 s each on 16 vCPUs (AMD EPYC, Intel Xeon).", "r²SCAN+rVV10 elastic constants in VASP, 6 runs (100 atoms): 598 to 1,309 s each on 16 vCPUs (AMD EPYC, Intel Xeon).", "HSE06 levels in VASP, 4 runs (100 atoms): 163 to 210 s each on 16 vCPUs (AMD EPYC).", "r²SCAN optical spectrum in VASP, 4 runs (100 atoms): 392 to 1,023 s each on 16 vCPUs (AMD EPYC)."]}